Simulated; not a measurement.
{"formula": "FeS2", "space_group": "Pa-3", "property": "magnetic order and moments", "units": {"net spin moment": "μB per formula unit", "spin moment of Fe": "μB"}, "notes": ["An atom's calculated moment is the spin within a sphere whose radius is about 0.4 of its shortest bond. That isn't what is measured: in an ionic crystal it leaves out part of the ion's spin, a tenth in one test. So no difference from a measured moment is worked out.", "The measured volume is a single paper's, mostly at room temperature, and other papers' can differ from it by 1 or 2%.", "A ground state's magnetic order is among collinear orders.", "A ground state's net spin moment is of the spins alone.", "A ground state's spin moment of Fe is of the spin within an atomic sphere.", "A hybrid's magnetic order is among a few collinear orders from r²SCAN's search.", "The starting structure is a measured one from the Crystallography Open Database, with 12 atoms in the primitive cell.", "The ground states with a U are in PBE+U (U = 3.5 eV on Fe).", "Each ground state has the lowest of a few collinear magnetic orders, which needn't be the real crystal's.", "A method without structure_from relaxed the crystal itself. Its time sums all of its runs on this crystal, with any search of magnetic orders. A method with structure_from starts from that ground state, whose runs its time leaves out, and so does one with relaxed_again_from, which then relaxes the crystal by its own method. Runs on elements and free atoms, which many crystals share, are mostly left out too. Machines differ, so like runs' times can differ severalfold. K-points are counted before symmetry."], "calculated": {"the local density approximation": [{"method": "LDA", "program": "our DFT code", "values": {"magnetic order": "none", "net spin moment": 0.0, "spin moment of Fe": 0.0}, "vCPU_hours": 0.76, "longest_run": "Our DFT code, LDA single point (24 atoms, 128 k-points, spin-polarised, light settings): 43 s on 16 vCPUs (Intel Xeon)"}], "GGAs": [{"method": "AM05", "program": "VASP 6.6.1", "values": {"magnetic order": "none", "net spin moment": 0.0, "spin moment of Fe": 0.0}}, {"method": "BLYP", "program": "our DFT code", "values": {"magnetic order": "none", "net spin moment": 0.0, "spin moment of Fe": 0.0}, "vCPU_hours": 1.3, "longest_run": "Our DFT code, BLYP single point (12 atoms, 256 k-points, spin-polarised, light settings): 2.9 min on 4 vCPUs (Intel Xeon)"}, {"method": "PBE", "program": "VASP 6.6.1", "values": {"magnetic order": "none", "net spin moment": 0.0, "spin moment of Fe": 0.0}}, {"method": "PBE", "program": "our DFT code", "values": {"magnetic order": "none", "net spin moment": 0.0, "spin moment of Fe": 0.0}, "vCPU_hours": 0.99, "longest_run": "Our DFT code, PBE single point (24 atoms, 128 k-points, spin-polarised, light settings): 59 s on 16 vCPUs (Intel Xeon)"}, {"method": "PBEsol", "program": "our DFT code", "values": {"magnetic order": "none", "net spin moment": 0.0, "spin moment of Fe": 0.0}, "vCPU_hours": 1.6, "longest_run": "Our DFT code, PBEsol single point (24 atoms, 128 k-points, spin-polarised, light settings): 3.1 min on 16 vCPUs (Intel Xeon)"}, {"method": "PBEsol", "program": "VASP 6.6.1", "values": {"magnetic order": "none", "net spin moment": 0.0, "spin moment of Fe": 0.0}}, {"method": "revPBE", "program": "our DFT code", "values": {"magnetic order": "none", "net spin moment": 0.0, "spin moment of Fe": 0.0}, "vCPU_hours": 1.1, "longest_run": "Our DFT code, revPBE single point (12 atoms, 256 k-points, spin-polarised, light settings): 2.8 min on 4 vCPUs (Intel Xeon)"}, {"method": "RPBE", "program": "our DFT code", "values": {"magnetic order": "none", "net spin moment": 0.0, "spin moment of Fe": 0.0}, "vCPU_hours": 1.2, "longest_run": "Our DFT code, RPBE single point (12 atoms, 256 k-points, spin-polarised, light settings): 2.9 min on 4 vCPUs (Intel Xeon)"}], "GGAs with dispersion forces": [{"method": "BEEF-vdW", "program": "VASP 6.6.1", "values": {"magnetic order": "none", "net spin moment": 0.0, "spin moment of Fe": 0.0}}, {"method": "optB86b-vdW", "program": "VASP 6.6.1", "values": {"magnetic order": "none", "net spin moment": 0.0, "spin moment of Fe": 0.0}}, {"method": "optB88-vdW", "program": "VASP 6.6.1", "values": {"magnetic order": "none", "net spin moment": 0.0, "spin moment of Fe": 0.0}}, {"method": "PBE+D3", "program": "our DFT code", "values": {"magnetic order": "none", "net spin moment": 0.0, "spin moment of Fe": 0.0}, "vCPU_hours": 1.1, "longest_run": "Our DFT code, PBE+D3 single point (24 atoms, 128 k-points, spin-polarised, light settings): 1.9 min on 16 vCPUs (Intel Xeon)"}, {"method": "rev-vdW-DF2", "program": "VASP 6.6.1", "values": {"magnetic order": "none", "net spin moment": 0.0, "spin moment of Fe": 0.0}}, {"method": "revPBE+D3", "program": "our DFT code", "values": {"magnetic order": "none", "net spin moment": 0.0, "spin moment of Fe": 0.0}, "vCPU_hours": 1.5, "longest_run": "Our DFT code, revPBE+D3 single point (24 atoms, 128 k-points, spin-polarised, light settings): 2.5 min on 16 vCPUs (Intel Xeon)"}, {"method": "rVV10", "program": "VASP 6.6.1", "values": {"magnetic order": "none", "net spin moment": 0.0, "spin moment of Fe": 0.0}}, {"method": "vdW-DF-cx", "program": "VASP 6.6.1", "values": {"magnetic order": "none", "net spin moment": 0.0, "spin moment of Fe": 0.0}}, {"method": "vdW-DF2", "program": "VASP 6.6.1", "values": {"magnetic order": "none", "net spin moment": 0.0, "spin moment of Fe": 0.0}}, {"method": "vdW-DF3-opt2", "program": "VASP 6.6.1", "values": {"magnetic order": "none", "net spin moment": 0.0, "spin moment of Fe": 0.0}}], "meta-GGAs": [{"method": "LAK", "program": "VASP 6.6.1", "qualified_as": {"net spin moment": "in its own antiferromagnetic order"}, "values": {"magnetic order": "antiferromagnetic", "net spin moment": 0.0, "spin moment of Fe": 3.48}}, {"method": "MS2", "program": "VASP 6.6.1", "values": {"magnetic order": "none", "net spin moment": 0.0, "spin moment of Fe": 0.0}}, {"method": "OFR2", "program": "VASP 6.6.1", "values": {"magnetic order": "none", "net spin moment": 0.0, "spin moment of Fe": 0.0}}, {"method": "revTPSS", "program": "VASP 6.6.1", "values": {"magnetic order": "none", "net spin moment": 0.0, "spin moment of Fe": 0.0}}, {"method": "r²SCAN", "program": "our DFT code", "values": {"magnetic order": "none", "net spin moment": 0.0, "spin moment of Fe": 0.0}, "vCPU_hours": 2.1, "longest_run": "Our DFT code, r²SCAN relaxation (24 atoms, 5×5×5 k-mesh, spin-polarised, 8 steps): 2.0 min on 16 vCPUs (Intel Xeon)"}, {"method": "r²SCAN", "program": "VASP 6.6.1", "values": {"magnetic order": "none", "net spin moment": 0.0, "spin moment of Fe": 0.0}}, {"method": "r²SCAN", "program": "ABINIT 10.8.3", "values": {"magnetic order": "none", "net spin moment": 0.0, "spin moment of Fe": 0.0}}, {"method": "r²SCAN+D3", "program": "our DFT code", "values": {"magnetic order": "none", "net spin moment": 0.0, "spin moment of Fe": 0.0}, "vCPU_hours": 2.5, "longest_run": "Our DFT code, r²SCAN+D3 single point (24 atoms, 5×5×5 k-mesh, spin-polarised, light settings): 6.8 min on 16 vCPUs (Intel Xeon)"}, {"method": "r²SCAN+D4", "program": "our DFT code", "values": {"magnetic order": "none", "net spin moment": 0.0, "spin moment of Fe": 0.0}, "vCPU_hours": 3.4, "longest_run": "Our DFT code, r²SCAN+D4 single point (24 atoms, 5×5×5 k-mesh, spin-polarised, light settings): 3.8 min on 16 vCPUs (Intel Xeon)"}, {"method": "r²SCAN+rVV10", "program": "our DFT code", "values": {"magnetic order": "none", "net spin moment": 0.0, "spin moment of Fe": 0.0}, "vCPU_hours": 2.6, "longest_run": "Our DFT code, r²SCAN+rVV10 relaxation (24 atoms, 5×5×5 k-mesh, spin-polarised, 8 steps): 2.4 min on 16 vCPUs (Intel Xeon)"}, {"method": "r²SCAN-L", "program": "VASP 6.6.1", "values": {"magnetic order": "none", "net spin moment": 0.0, "spin moment of Fe": 0.0}}], "functionals with a Hubbard U": [{"method": "PBE+U", "program": "our DFT code", "qualified_as": {"net spin moment": "in its own antiferromagnetic order"}, "values": {"magnetic order": "antiferromagnetic", "net spin moment": 0.0, "spin moment of Fe": 3.45}, "vCPU_hours": 5.7, "longest_run": "Our DFT code, PBE+U relaxation (12 atoms, 250 k-points, spin-polarised, 8 steps): 4.3 min on 16 vCPUs (Intel Xeon)"}], "hybrid functionals": [{"method": "B3LYP", "program": "our DFT code", "values": {"magnetic order": "none", "net spin moment": 0.0, "spin moment of Fe": 0.0}, "vCPU_hours": 3.5, "longest_run": "Our DFT code, r²SCAN relaxation (24 atoms, 5×5×5 k-mesh, spin-polarised, 8 steps): 2.0 min on 16 vCPUs (Intel Xeon)"}, {"method": "HSE06", "program": "our DFT code", "values": {"magnetic order": "none", "net spin moment": 0.0, "spin moment of Fe": 0.0}, "vCPU_hours": 4.4, "longest_run": "Our DFT code, HSE06 single point (12 atoms, 54 k-points, spin-polarised): 2.8 min on 16 vCPUs (Intel Xeon)"}, {"method": "HSE06+D3", "program": "our DFT code", "values": {"magnetic order": "none", "net spin moment": 0.0, "spin moment of Fe": 0.0}, "vCPU_hours": 4.5, "longest_run": "Our DFT code, HSE06+D3 single point (12 atoms, 54 k-points, spin-polarised): 2.4 min on 16 vCPUs (Intel Xeon)"}, {"method": "HSEsol", "program": "our DFT code", "values": {"magnetic order": "none", "net spin moment": 0.0, "spin moment of Fe": 0.0}, "vCPU_hours": 3.4, "longest_run": "Our DFT code, r²SCAN relaxation (24 atoms, 5×5×5 k-mesh, spin-polarised, 8 steps): 2.0 min on 16 vCPUs (Intel Xeon)"}, {"method": "PBE0", "program": "our DFT code", "values": {"magnetic order": "none", "net spin moment": 0.0, "spin moment of Fe": 0.0}, "vCPU_hours": 3.6, "longest_run": "Our DFT code, PBE0 relaxation (12 atoms, 54 k-points, 5 steps): 2.4 min on 16 vCPUs (Intel Xeon)"}, {"method": "r²SCAN0", "program": "our DFT code", "values": {"magnetic order": "none", "net spin moment": 0.0, "spin moment of Fe": 0.0}, "vCPU_hours": 8.8, "longest_run": "Our DFT code, r²SCAN0 relaxation (12 atoms, 54 k-points, spin-polarised, 6 steps): 10 min on 16 vCPUs (Intel Xeon)"}, {"method": "r²SCANh", "program": "our DFT code", "values": {"magnetic order": "none", "net spin moment": 0.0, "spin moment of Fe": 0.0}, "vCPU_hours": 6.7, "longest_run": "Our DFT code, r²SCANh relaxation (12 atoms, 54 k-points, spin-polarised, 6 steps): 6.8 min on 16 vCPUs (Intel Xeon)"}]}, "without_a_value": [{"methods": ["SCAN in VASP"], "why": "Our set-up doesn't run it."}, {"methods": ["linear response for U and V", "linear response for U and V in r²SCAN"], "why": "It ran, and gave no value of this that we count."}]}